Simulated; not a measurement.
{"formula": "MgZr2Cu2", "space_group": "P4/mbm", "property": "relaxed structure and formation energy", "method": {"name": "r²SCAN", "program": "dft", "known_error": "On alloys and other crystals with few anions or none in our tests, it missed measured formation enthalpies by 0.05 eV per atom and volumes by 1.5% on average. Its competing phases and elements may have used any of our builds. Put on one zero, their energies agreed within 0.13 meV per atom in nine of ten, but about one magnetic run in fifty ended in another state."}, "notes": ["A learned potential took the relaxation's first steps, and DFT finished it. No distortion of lower symmetry was looked for, except any that an order of spins or orbitals brings, so the crystal may be unstable against one.", "The hull is built from a list of measured and predicted phases of these elements, in the same method. Most of those were relaxed by a learned potential and then loosely by DFT, which in a few left the potential's cell as it was.", "In our tests the cohesive energies of 22 transition metals missed by 0.4 eV per atom on average, and a compound carries its elements' errors in proportion.", "The states at the Fermi level are averaged over about 0.1 eV.", "The formation energy is relative to hcp Mg, ω-Zr (lower in r²SCAN than its usual form) and fcc Cu."], "caution": "Some of these results are doubtful; see the notes after them.", "structure": {"cell": {"a": 7.35, "c": 3.343}, "sites": [["Mg", "2a", 0, 0, 0], ["Zr", "4h", 0.1709, 0.6709, 0.5], ["Cu", "4g", 0.3766, 0.8766, 0]], "relaxed_in": "r²SCAN", "before_relaxation": {"source": "a calculated one from the Alexandria database", "space_group": "P4/mbm", "cell": {"a": 7.392, "c": 3.356}, "sites": [["Mg", "2a", 0, 0, 0], ["Zr", "4h", 0.1717, 0.6717, 0.5], ["Cu", "4g", 0.3768, 0.8768, 0]]}}, "values": {"formation_energy_eV_per_atom": -0.137, "energy_above_hull_meV_per_atom": 16, "cohesive_energy_eV_per_atom": 4.31, "band_gap_eV": 0.0, "states_at_fermi_level_per_eV_per_atom": 0.76, "unenhanced_sommerfeld_coefficient_mJ_per_K2_per_mol_of_atoms": 1.8, "density_g_per_cm3": 6.14, "volume_Å3_per_atom": 18.06, "magnetic_order": "antiferromagnetic", "kind_of_order_is_decided_in_this_method": false, "net_moment_μB_per_formula_unit": 0.0, "dimensions_of_bonding": 3, "is_polar": false, "nearest_neighbours_Å": {"Cu–Cu": 2.56, "Zr–Cu": 2.71, "Mg–Cu": 2.91}, "neighbours": {"Mg": "4 Cu at 2.91 Å, 8 Zr at 3.20 Å and 2 Mg at 3.34 Å", "Zr": "6 Cu (2 at 2.71 and 4 at 2.76 Å), 4 Mg at 3.20 Å and 2 Zr at 3.34 Å", "Cu": "1 Cu at 2.56 Å, 6 Zr (2 at 2.71 and 4 at 2.76 Å) and 2 Mg at 2.91 Å"}, "lowest_mixture_of_other_formulas": [{"formula": "MgZrCu2", "space_group": "Fm-3m", "share_of_atoms": 0.6, "formation_energy_eV_per_atom": -0.182, "structure_is_by_analogy": true}, {"formula": "Zr2Cu", "space_group": "I4/mmm", "share_of_atoms": 0.3, "formation_energy_eV_per_atom": -0.128, "structure_is_from": "the Materials Project"}, {"formula": "MgZr", "space_group": "P4/nmm", "share_of_atoms": 0.1, "formation_energy_eV_per_atom": -0.023, "structure_is_from": "OQMD"}], "energy_above_that_mixture_meV_per_atom": 13}, "notes_on_the_results": {"notes": ["The crystal lies 16 meV per atom above another structure of this formula, one built by analogy with a form of Zr₂Cu₂In, in space group P4_2/mnm. That structure has a formation energy of −0.152 eV per atom and 17.9 Å³ per atom, and is listed with 20 atoms in its primitive cell. On its own mesh of k-points, that structure's gap is zero in r²SCAN.", "The magnetic order is undecided, since the lowest states are too close to rank with confidence. DFT often gives a metal weak moments that the real one lacks, so this one's may not be real.", "In its magnetic order, a distortion strains the crystal by up to 0.2%, which is averaged out in the structure that is given."]}, "run_times": {"relaxation_and_ground_state": ["The learned potential PET-MAD, first guess at the structure, which DFT may not use (10 atoms): 13 s on 4 vCPUs (AMD EPYC).", "r²SCAN single point, 7 runs (10 atoms): from 12 s (192 k-points, light settings) to 62 s (192 k-points, spin-polarised, light settings) on 4 vCPUs (Intel Xeon), summing to 4.1 min.", "r²SCAN single point, 10 runs (spin-polarised): from 17 s to 98 s (both of those: 10 atoms, 500 k-points) on 16 vCPUs (Intel Xeon), summing to 7.1 min.", "r²SCAN relaxation, 3 runs (10 atoms, spin-polarised): from 31 s (275 k-points, 6 steps) to 2.5 min (500 k-points, 6 steps) on 16 vCPUs (Intel Xeon), summing to 3.8 min.", "r²SCAN single point with band energies (10 atoms, 500 k-points, bands at 238 k-points, spin-polarised): 89 s on 16 vCPUs (Intel Xeon).", "Together these used 3.6 vCPU-hours."]}}